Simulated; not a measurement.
{"formula": "Sc3HfRh4", "space_group": "R-3m", "property": "Bader charges", "method": {"name": "r²SCAN, with Bader's analysis of the density", "program": "our DFT code", "known_error": "In our tests on over 100 crystals, our DFT code's and VASP's mean charges of an element differed by 0.01 e in the median, and by about 0.3 e at most, in perchlorates, where our DFT code's match a calculation with all the electrons."}, "notes": ["Sites are numbered by element in the order of the structure's list, and are given only where an element's atoms differ by 0.05 e or more.", "A Bader charge is not an oxidation state: in a salt it's usually smaller, and in an alloy it also counts how the atoms share the space.", "Our own script averages the atoms' charges, and gives any maximum of the density on a bond between two like atoms of a non-metal or metalloid to those atoms.", "Electrons between the atoms, as in an electride, count as an atom's unless the density has a maximum there.", "The values leave out spin–orbit coupling."], "structure": {"cell": {"a": 4.561, "c": 22.34}, "sites": [["Sc", "3a", 0, 0, 0], ["Sc", "6c", 0, 0, 0.2515], ["Hf", "3b", 0, 0, 0.5], ["Rh", "6c", 0, 0, 0.1267], ["Rh", "6c", 0, 0, 0.3766]], "relaxed_in": "r²SCAN", "starting_structure": "a calculated one from the Alexandria database"}, "values": {"mean_charges_e": {"Sc": 1.58, "Hf": 1.64, "Rh": -1.6}, "charges_of_unlike_sites_e": {"Rh1": -1.56, "Rh2": -1.64}, "mean_basin_volumes_Å3": {"Sc": 10.1, "Hf": 13.2, "Rh": 22.7}}, "ground_state": {"method": "r²SCAN", "program": "our DFT code", "energy_above_hull_meV_per_atom": 3, "magnetic_order": "none"}, "run_times": {"this_property": ["Our DFT code, r²SCAN single point with Bader charges (8 atoms, 864 k-points): 31 s on 4 vCPUs (AMD EPYC)."]}}